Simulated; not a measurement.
{"material": "amorphous SiO₂/largely crystalline HfO₂ with an oxide layer of 75% Ba and 25% Sc", "family": "dipole layers between amorphous silica and largely crystalline hafnia", "design": {"dopant": "Ba", "codopant": "Sc", "share": 25}, "added_cations_1e14_per_cm2": {"Ba": 5.44, "Sc": 1.81}, "method": "Learned potentials made this structure. NEP89 quenched the two films, and PET-MAD relaxed them, and then, with every mass set to 25 u, melted the middle of the stack at 5000 K, held it at 3200 K for 4.5 ps, cooled it to 1400 K in 9 ps and then to 100 K, and relaxed it. r²SCAN at 500 eV (PAW, Γ point, dipole correction) then relaxed it for up to 12 steps, towards 0.12 eV/Å. Atoms tagged 0 stayed where the potentials put them, and those tagged 2 moved as one body. The undoped stacks' and crystalline oxides' values were calculated beforehand in the DFT code, with the same PAW files. A threshold shift is the vacuum step of a blank, which is the same stack with a layer of HfO₂, less this stack's.", "check_against_measurements": "This method missed its check: for six elements, differences between mean shifts were 0.32 V off, where 0.25 was allowed and predicting no change gives 0.44. That supports a large change's direction, and not its size. The other quantities are unchecked. No measured shift was compared for Ba. Measured with Sc alone, in other stacks: −0.05 V for a whole film of its oxide, with fixed charge taken out (Adachi et al., ECS Transactions 11(4), 157, 2007).", "limits": "There is no silicon channel, gate metal or fixed charge, and the layer was put at the interface by hand. The potentials have no explicit long-range electrostatics. PET-MAD's energies favour large dipoles more than r²SCAN's do, so it probably exaggerates differences between layers. The slab's free faces can set its gap. The melt's height is fixed by an assumed volume for each oxide, which the added thickness mostly repeats.", "note": "This is one small glass. Its step scatters from glass to glass by 0.6 to 1.2 V, depending on the layer, so only the mean of many is a prediction. A state's shares are as the DFT code divides it among the atoms, and another division would give other shares.", "zero_of_the_shifts": "The blank only adds HfO₂ to HfO₂, which should shift nothing, yet its vacuum step lies 0.26 ± 0.05 V from that of the stack with no layer, for an unknown cause. So the zero of these shifts is unsure by about that much, and those from the blank were mostly more negative than the measured ones.", "threshold_shift_of_all_cells_V": {"mean": -1.13, "standard_error": 0.088, "cells": 126, "mean_from_the_stack_with_no_layer": -0.873}, "r2SCAN": {"vacuum_step_hafnia_less_silica_eV": -0.187, "slab_gap_eV": 3.952, "highest_filled_state_shares": {"O": 0.95, "Si": 0.0, "Hf": 0.05, "Ba": 0.0, "Sc": 0.0}, "lowest_empty_state_shares": {"O": 0.46, "Si": 0.02, "Hf": 0.12, "Ba": 0.1, "Sc": 0.3}, "threshold_shift_V": -1.089, "largest_force_left_eV_per_angstrom": 0.103, "dopants": {"Ba": {"effective_coordination_number": 5.85, "oxygen_bond_angstrom": 2.732, "share_of_its_oxygens_on_Si": 0.48, "share_of_its_oxygens_on_Hf": 0.56}, "Sc": {"effective_coordination_number": 4.67, "oxygen_bond_angstrom": 2.048, "share_of_its_oxygens_on_Si": 0.3, "share_of_its_oxygens_on_Hf": 0.7}}, "Si_O_Si_bridges": 44, "oxygens_on_one_Si": 8, "O_O_bonds": 0}, "structure_from_the_learned_potentials": {"cell_angstrom": [10.5, 10.5, 30.0], "elements": "O O O O O O Si O Si Si Si O O O O O Si Si Si O O O O O O Si Si Si O O O Si O O O O Si O O O O Si O O O O Si Si O O Si Si O O Si O O O O O Si Si Si Si O O O Si O O O Si O O Hf O O Hf Hf Hf O O O Hf O O O O Hf O O O Hf O O Hf O O O O Hf O Hf O O Hf O O O O O O Hf Hf Hf O Hf Hf O O O Hf Hf O Hf O O O Hf O Hf O O O O O O O O Hf Hf O O Hf Ba O O O Ba O Sc Ba Ba O O O O Ba Ba Sc O", "tags": "01000110010010111010110110011101111010000110111101110000110000011010101022221112112112212212212122211122122221112211111112221112121121212122221111111111111111111", "positions_angstrom": [[2.609, 7.785, 8.48], [5.913, 5.716, 12.067], [5.663, 5.964, 8.696], [4.306, 8.141, 6.531], [8.296, 1.01, 6.368], [6.552, 8.132, 12.265], [8.726, 0.988, 11.953], [8.242, 5.737, 7.691], [5.286, 4.387, 8.63], [7.633, 3.268, 10.397], [10.488, 8.053, 6.645], [6.395, 3.799, 7.621], [3.32, 3.7, 10.788], [2.153, 3.563, 5.911], [6.116, 3.716, 9.934], [1.318, 9.908, 9.516], [2.092, 4.432, 11.574], [8.825, 5.439, 6.205], [1.282, 8.289, 9.277], [3.838, 4.085, 7.968], [4.576, 1.463, 10.114], [2.635, 5.947, 11.871], [0.274, 1.742, 6.201], [7.73, 3.979, 11.87], [5.312, 2.987, 12.334], [6.728, 1.001, 6.698], [0.624, 3.317, 6.445], [3.612, 9.444, 13.587], [7.568, 6.82, 10.091], [9.755, 0.037, 11.076], [6.477, 1.127, 8.326], [5.537, 0.381, 9.412], [1.712, 3.82, 13.024], [6.325, 10.079, 10.562], [6.551, 4.296, 14.252], [6.797, 8.0, 7.715], [0.11, 3.48, 9.521], [1.538, 8.068, 6.127], [9.853, 0.628, 8.396], [2.889, 5.972, 6.456], [6.051, 10.086, 6.274], [1.822, 7.353, 12.16], [0.625, 2.028, 10.067], [4.785, 4.361, 5.551], [3.078, 1.543, 12.257], [0.778, 4.519, 10.587], [4.081, 2.372, 11.376], [0.155, 0.498, 9.782], [9.567, 6.902, 5.907], [8.977, 3.658, 9.57], [6.312, 9.692, 12.096], [7.194, 6.737, 11.694], [9.976, 4.324, 5.876], [4.895, 9.647, 8.596], [7.15, 6.618, 8.508], [6.222, 2.207, 5.714], [0.897, 7.152, 13.449], [1.073, 7.681, 10.756], [7.487, 4.775, 5.442], [0.604, 3.731, 8.0], [3.409, 4.463, 6.434], [5.507, 8.925, 7.277], [6.265, 3.812, 6.0], [6.316, 4.25, 12.673], [3.013, 8.445, 12.441], [0.049, 7.833, 8.297], [7.799, 1.716, 10.808], [2.859, 7.511, 6.896], [8.476, 6.511, 12.612], [9.984, 9.557, 6.296], [7.643, 10.449, 12.739], [9.77, 0.587, 6.789], [8.884, 3.615, 22.544], [1.891, 8.866, 22.551], [7.134, 10.28, 23.029], [3.634, 1.22, 24.558], [7.202, 7.918, 19.581], [4.264, 9.135, 16.731], [3.476, 2.787, 16.8], [5.386, 2.367, 24.132], [3.678, 4.79, 16.764], [9.691, 4.541, 16.438], [3.64, 8.911, 24.509], [3.568, 0.703, 19.178], [0.095, 10.112, 20.944], [1.887, 6.144, 22.741], [7.137, 6.47, 24.553], [3.815, 7.582, 19.958], [7.136, 5.03, 23.028], [1.887, 3.616, 22.547], [1.991, 9.954, 18.924], [5.389, 3.613, 22.545], [3.635, 10.279, 23.032], [7.075, 10.064, 20.985], [8.886, 8.864, 22.547], [8.813, 9.176, 20.313], [0.137, 6.47, 24.555], [5.384, 0.892, 22.743], [7.136, 1.221, 24.554], [7.21, 4.814, 20.965], [6.853, 1.374, 18.285], [0.126, 4.859, 20.954], [8.885, 2.367, 24.129], [3.637, 3.662, 24.503], [10.417, 7.913, 19.717], [1.888, 7.615, 24.133], [1.886, 0.894, 22.743], [0.135, 1.222, 24.556], [3.638, 6.468, 24.554], [3.624, 0.572, 17.11], [8.234, 10.156, 18.581], [2.038, 5.501, 18.902], [0.136, 10.281, 23.032], [3.636, 5.03, 23.027], [1.795, 4.017, 20.134], [5.378, 5.037, 18.856], [5.561, 3.771, 20.354], [3.852, 6.268, 18.348], [5.481, 7.468, 17.324], [5.25, 1.862, 19.711], [6.278, 9.952, 16.385], [5.387, 7.616, 24.129], [1.886, 2.367, 24.131], [0.135, 8.912, 24.507], [5.426, 8.754, 20.43], [3.694, 10.083, 20.923], [5.58, 2.45, 17.084], [8.886, 0.891, 22.741], [1.599, 8.817, 20.389], [5.384, 8.864, 22.544], [7.203, 8.609, 17.558], [7.536, 2.888, 19.343], [5.387, 6.142, 22.739], [3.661, 4.497, 20.887], [7.134, 8.913, 24.504], [5.238, 9.862, 18.738], [7.136, 3.664, 24.505], [8.517, 7.703, 16.455], [0.133, 3.663, 24.502], [0.136, 5.031, 23.029], [8.887, 7.616, 24.132], [8.887, 6.143, 22.741], [2.904, 7.683, 17.145], [10.166, 2.817, 17.161], [9.714, 4.445, 13.62], [8.349, 1.978, 16.908], [1.386, 2.469, 16.106], [4.223, 8.521, 14.791], [6.269, 1.555, 14.737], [9.397, 1.848, 13.09], [2.231, 1.929, 14.006], [3.737, 5.826, 14.466], [0.342, 6.794, 17.429], [5.007, 10.152, 12.942], [10.472, 3.175, 19.081], [2.553, 10.433, 14.25], [2.708, 2.554, 18.888], [6.995, 4.807, 16.88], [9.249, 8.463, 13.98], [8.936, 3.822, 20.502], [3.814, 2.658, 14.86]]}, "structure_after_r2SCAN": {"cell_angstrom": [10.5, 10.5, 30.0], "elements": "O O O O O O Si O Si Si Si O O O O O Si Si Si O O O O O O Si Si Si O O O Si O O O O Si O O O O Si O O O O Si Si O O Si Si O O Si O O O O O Si Si Si Si O O O Si O O O Si O O Hf O O Hf Hf Hf O O O Hf O O O O Hf O O O Hf O O Hf O O O O Hf O Hf O O Hf O O O O O O Hf Hf Hf O Hf Hf O O O Hf Hf O Hf O O O Hf O Hf O O O O O O O O Hf Hf O O Hf Ba O O O Ba O Sc Ba Ba O O O O Ba Ba Sc O", "tags": "01000110010010111010110110011101111010000110111101110000110000011010101022221112112112212212212122211122122221112211111112221112121121212122221111111111111111111", "positions_angstrom": [[2.609, 7.785, 8.48], [5.929, 5.664, 12.025], [5.663, 5.964, 8.696], [4.306, 8.141, 6.531], [8.296, 1.01, 6.368], [6.488, 8.086, 12.207], [8.731, 0.947, 11.906], [8.242, 5.737, 7.691], [5.286, 4.387, 8.63], [7.646, 3.243, 10.372], [10.488, 8.053, 6.645], [6.395, 3.799, 7.621], [3.354, 3.693, 10.744], [2.153, 3.563, 5.911], [6.138, 3.709, 9.912], [1.34, 9.907, 9.483], [2.138, 4.417, 11.551], [8.825, 5.439, 6.205], [1.283, 8.287, 9.274], [3.838, 4.085, 7.968], [4.597, 1.455, 10.076], [2.68, 5.934, 11.81], [0.274, 1.742, 6.201], [7.753, 3.934, 11.848], [5.325, 2.942, 12.28], [6.728, 1.001, 6.698], [0.624, 3.317, 6.445], [3.64, 9.428, 13.482], [7.587, 6.8, 10.079], [9.789, 0.016, 11.053], [6.477, 1.127, 8.326], [5.551, 0.369, 9.405], [1.782, 3.803, 13.0], [6.373, 10.05, 10.51], [6.563, 4.25, 14.204], [6.797, 8.0, 7.715], [0.122, 3.474, 9.524], [1.538, 8.068, 6.127], [9.853, 0.628, 8.396], [2.889, 5.972, 6.456], [6.051, 10.086, 6.274], [1.875, 7.334, 12.116], [0.639, 2.021, 10.054], [4.785, 4.361, 5.551], [3.036, 1.504, 12.145], [0.798, 4.503, 10.59], [4.081, 2.343, 11.338], [0.18, 0.493, 9.768], [9.567, 6.902, 5.907], [8.992, 3.644, 9.551], [6.321, 9.651, 12.04], [7.19, 6.711, 11.677], [9.976, 4.324, 5.876], [4.895, 9.647, 8.596], [7.15, 6.618, 8.508], [6.222, 2.207, 5.714], [0.963, 7.131, 13.413], [1.07, 7.663, 10.738], [7.487, 4.775, 5.442], [0.604, 3.731, 8.0], [3.409, 4.463, 6.434], [5.507, 8.925, 7.277], [6.265, 3.812, 6.0], [6.328, 4.196, 12.629], [3.065, 8.432, 12.321], [0.049, 7.833, 8.297], [7.817, 1.683, 10.759], [2.859, 7.511, 6.896], [8.469, 6.511, 12.601], [9.984, 9.557, 6.296], [7.68, 10.365, 12.664], [9.77, 0.587, 6.789], [9.112, 3.394, 22.362], [2.119, 8.645, 22.369], [7.362, 10.058, 22.847], [3.862, 0.999, 24.376], [7.421, 7.708, 19.41], [4.458, 8.96, 16.609], [3.692, 2.605, 16.672], [5.614, 2.146, 23.95], [3.889, 4.604, 16.628], [9.864, 4.373, 16.314], [3.868, 8.69, 24.327], [3.801, 0.501, 19.019], [0.334, 9.897, 20.748], [2.115, 5.923, 22.559], [7.365, 6.249, 24.371], [4.031, 7.393, 19.792], [7.364, 4.808, 22.846], [2.115, 3.395, 22.364], [2.278, 9.681, 18.715], [5.617, 3.392, 22.363], [3.863, 10.058, 22.85], [7.301, 9.856, 20.799], [9.114, 8.643, 22.365], [9.046, 8.963, 20.138], [0.366, 6.249, 24.373], [5.613, 0.671, 22.561], [7.364, 1.0, 24.372], [7.44, 4.602, 20.782], [7.068, 1.176, 18.127], [0.343, 4.65, 20.771], [9.113, 2.146, 23.947], [3.865, 3.44, 24.321], [10.647, 7.704, 19.52], [2.116, 7.394, 23.951], [2.114, 0.672, 22.561], [0.364, 1.0, 24.374], [3.866, 6.247, 24.372], [3.85, 0.397, 16.948], [8.44, 9.957, 18.406], [2.238, 5.313, 18.751], [0.364, 10.06, 22.85], [3.864, 4.808, 22.845], [2.014, 3.815, 19.977], [5.59, 4.844, 18.709], [5.789, 3.563, 20.188], [4.06, 6.058, 18.204], [5.686, 7.263, 17.152], [5.496, 1.643, 19.554], [6.483, 9.745, 16.192], [5.615, 7.395, 23.947], [2.114, 2.146, 23.949], [0.363, 8.691, 24.325], [5.658, 8.553, 20.27], [3.925, 9.886, 20.749], [5.778, 2.285, 16.952], [9.114, 0.67, 22.559], [1.834, 8.59, 20.207], [5.612, 8.643, 22.362], [7.396, 8.421, 17.399], [7.76, 2.716, 19.129], [5.615, 5.92, 22.557], [3.887, 4.297, 20.707], [7.362, 8.691, 24.322], [5.463, 9.658, 18.562], [7.364, 3.442, 24.323], [8.708, 7.501, 16.311], [0.361, 3.442, 24.32], [0.364, 4.81, 22.846], [9.115, 7.395, 23.95], [9.115, 5.922, 22.559], [3.131, 7.427, 16.925], [10.333, 2.63, 16.998], [9.774, 4.445, 13.549], [8.539, 1.76, 16.706], [1.557, 2.316, 15.983], [4.303, 8.494, 14.644], [6.451, 1.465, 14.637], [9.347, 1.829, 13.058], [2.293, 1.861, 13.955], [3.894, 5.821, 14.442], [0.57, 6.612, 17.225], [5.022, 10.173, 12.849], [10.696, 2.959, 18.901], [2.522, 10.351, 14.132], [2.94, 2.347, 18.747], [7.182, 4.672, 16.77], [9.329, 8.464, 13.949], [9.16, 3.612, 20.328], [3.968, 2.447, 14.74]]}, "run_times": ["melt and quench of 2 cells with the learned potential PET-MAD, 64 runs (161 atoms): 2,143 to 4,355 s each on 4 vCPUs (AMD EPYC, Intel Xeon).", "r²SCAN relaxation, 127 runs (161 atoms): 105 to 1,159 s each on 16 vCPUs (AMD EPYC, Intel Xeon).", "HSE06 single point, 4 runs (161 atoms): 403 to 1,160 s each on 16 vCPUs (AMD EPYC, Intel Xeon)."]}